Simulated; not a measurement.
{"formula": "BaGa4O7", "space_group": "Pmn2_1", "property": "dielectric response", "method": {"name": "r²SCAN perturbation theory, at 0 K", "program": "dft", "known_error": "In our tests against measurements, in r²SCAN, electronic permittivities of main-group and closed-shell compounds were typically 4% too high (65 crystals), and static ones under 20 were 4% off (85, mostly measured at room temperature)."}, "notes": ["The indices and the reflectance, at normal incidence, hold well below the gap and above the vibrations, and the polarisability is by Clausius and Mossotti's relation. A single permittivity is a mean over directions, and the single index and the reflectance follow from the mean electronic permittivity. The principal indices are listed lowest first, and the birefringence is their spread.", "Tensors have x along a and y in the plane of a and b, and a Born tensor is that of the atom at its site's listed position, with a row for each direction of the field. An element's sites are numbered in the structure's order.", "The listed frequencies are harmonic, at Γ and transverse, with each degenerate set given once. Stability away from Γ wasn't calculated.", "The static permittivity is for a cell that keeps its shape, so it leaves out any part from a piezoelectric strain.", "The remaining notes are on the crystal's structure and ground state.", "The gap in r²SCAN is typically 20 to 30% too narrow, by our tests."], "structure": {"cell": {"a": 13.109, "b": 5.237, "c": 4.985}, "sites": [["Ba", "2a", 0, 0.1772, 0], ["Ga", "4b", 0.1172, 0.6782, 0.4955], ["Ga", "4b", 0.249, 0.1871, 0.4841], ["O", "2a", 0, 0.8244, 0.3799], ["O", "4b", 0.1265, 0.7232, 0.8597], ["O", "4b", 0.1282, 0.3399, 0.4109], ["O", "4b", 0.2319, 0.8505, 0.3551]], "relaxed_in": "r²SCAN", "starting_structure": "a calculated one from the Alexandria database"}, "values": {"static_permittivity": 12.7, "electronic_permittivity": 3.28, "ionic_permittivity": 9.38, "refractive_index": 1.81, "principal_refractive_indices": [1.803, 1.813, 1.815], "birefringence": 0.012, "reflectance_below_the_gap": 0.083, "electronic_polarisability_Å3_per_formula_unit": 17.6, "static_permittivity_tensor": [[10.8, 0, 0], [0, 15.2, 0], [0, 0, 12.0]], "electronic_permittivity_tensor": [[3.3, 0, 0], [0, 3.25, 0], [0, 0, 3.29]], "born_charges_e": [{"site": "Ba", "mean": 2.74, "tensor": [[2.68, 0, 0], [0, 2.76, -0.02], [0, 0.01, 2.77]]}, {"site": "Ga1", "mean": 2.71, "tensor": [[2.75, -0.25, 0.25], [0.1, 2.71, 0.11], [-0.13, -0.02, 2.67]]}, {"site": "Ga2", "mean": 2.67, "tensor": [[2.59, 0.04, 0.17], [-0.22, 2.62, -0.09], [-0.15, 0.04, 2.81]]}, {"site": "O1", "mean": -1.95, "tensor": [[-2.51, 0, 0], [0, -1.68, 0.33], [0, 0.35, -1.66]]}, {"site": "O2", "mean": -1.86, "tensor": [[-1.85, -0.04, -0.3], [-0.15, -1.56, -0.24], [-0.29, -0.22, -2.17]]}, {"site": "O3", "mean": -1.91, "tensor": [[-1.91, 0.29, -0.25], [0.41, -2.25, -0.15], [-0.12, -0.15, -1.55]]}, {"site": "O4", "mean": -2.01, "tensor": [[-1.66, -0.38, 0.26], [-0.36, -2.06, -0.2], [0.36, -0.17, -2.31]]}], "infrared_active_frequencies_cm-1": [46, 49, 56, 67, 72, 83, 111, 111, 133, 137, 141, 158, 159, 170, 197, 208, 208, 209, 226, 237, 237, 248, 254, 271, 272, 277, 285, 302, 318, 364, 372, 491, 501, 517, 518, 534, 544, 548, 566, 590, 598, 603, 618, 643, 654, 718, 721, 735, 736, 754, 772, 790], "permittivity_that_each_adds": [0.35, 0.03, 1.95, 0.66, 1.66, 1.15, 0.0, 0.03, 0.08, 0.02, 0.04, 0.02, 0.0, 0.09, 0.07, 0.22, 0.08, 0.18, 0.25, 0.03, 0.04, 0.02, 0.51, 0.27, 0.01, 0.04, 0.04, 0.0, 0.01, 0.05, 0.07, 0.0, 0.02, 0.26, 0.27, 0.02, 0.12, 0.08, 0.01, 0.03, 0.11, 0.21, 0.0, 0.03, 0.0, 0.16, 0.02, 0.0, 0.03, 0.02, 0.0, 0.01], "other_optical_frequencies_cm-1": [52, 94, 113, 125, 150, 180, 213, 229, 297, 311, 509, 530, 592, 615, 716, 747, 777], "highest_polar_longitudinal_frequency_cm-1": 797}, "ground_state": {"method": "r²SCAN", "program": "dft", "energy_above_hull_meV_per_atom": 37, "magnetic_order": "none"}, "notes_on_the_results": {"notes": ["Of the 9.38 that the ions add to the mean permittivity, 1.95 comes from the vibration at 56 cm⁻¹ (kinetic energy 83% Ba and 10% Ga), 1.66 from that at 72 cm⁻¹ (66% Ba, 20% Ga and 14% O) and 1.15 from that at 83 cm⁻¹ (66% Ba, 21% Ga and 13% O). The lowest vibration that adds 0.1 or more is at 46 cm⁻¹ (92% Ba), and adds 0.35. The polar vibrations' mean frequency, weighted by what each adds and taken over inverse squares, is 80 cm⁻¹.", "The lowest optical vibration's kinetic energy is 92% Ba, and the highest one's 84% O and 16% Ga.", "The remaining notes are on the crystal's structure and ground state.", "The crystal lies 37 meV per atom above another structure of this formula, one built by analogy with a form of BaFe₄O₇, in space group P6_3/m."]}, "run_times": {"this_property": ["r²SCAN DFPT Γ-point phonons, permittivity and Born charges with their ground state (24 atoms, 32 k-points, further k-points of its own for the field's response): 2.0 min on 16 vCPUs (AMD EPYC)."]}}